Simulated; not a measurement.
{"formula": "Ta2Ni3S8", "space_group": "Pbam", "property": "point defect", "of": {"defect": "Ta vacancy"}, "method": {"name": "r²SCAN supercell at one k-point, searched from several starting structures in PBEsol, corrected for its size, and set against HSE06's band edges", "program": "VASP 6.6.1, with our DFT code for the band edges and the permittivity, and pydefect 0.10.1 for the correction"}, "notes": ["Charges from +3 to −5 were calculated, in a supercell of 78 atoms whose images lie 10.0 Å apart. There, at one mean-value k-point, away from Γ, VASP relaxed 62 defect structures with PBEsol, and then, with r²SCAN, the best at each charge that the defect held. A relaxation stops, often at its first step in the second functional, once it is predicted to gain under 4 meV more in the first or 8 meV in the second, and that gain is counted. One that runs out of steps may have up to 50 meV left. The size correction (after Kumagai and Oba) uses a static permittivity of 12.1 to 17.7 by axis.", "At a charge of −3 or above, the vacancy's holes can bond the anions around it in many ways. So further starting structures brought those anions together, or moved one towards the empty site. The most promising new structures, if any, were also relaxed in r²SCAN, and count where it finds them clearly lower. A still lower one isn't ruled out. This method has missed carriers that trap themselves on low-spin Co in its oxides, so it may miss one on Ni here, and a level near a band edge may in truth be deeper."], "caution": "Some of these results are doubtful; see the notes after them.", "values": {"host_band_gap_eV": 1.09, "stable_charges": [1, 0, -1], "further_charges_may_be_stable": true, "transition_levels": [{"charges": "+1/0", "above_valence_band_eV": 0.32, "below_conduction_band_eV": 0.77}, {"charges": "0/-1", "above_valence_band_eV": 0.83, "below_conduction_band_eV": 0.26}], "formation_energy_with_fermi_level_at_valence_band_top_eV": {"+1": 2.79, "0": 3.11, "-1": 3.94, "-2": 5.08, "-3": 6.54}, "formation_energy_with_fermi_level_in_mid_gap_eV": 3.11, "growth_for_these_energies": {"favours_the_defect": "most", "chemical_potentials_from_elements_at_0_K_eV": {"Ta": -3.71}, "in_equilibrium_with": ["solid NiS₂ from the Materials Project", "solid TaS₃"]}, "opposite_growth": {"chemical_potentials_from_elements_at_0_K_eV": {"Ta": -2.19}, "in_equilibrium_with": ["solid Ta₂NiS₅ from the Materials Project", "solid Ni₃S₂ from the Materials Project"], "adds_to_formation_energy_eV": 1.52}, "unpaired_electrons": {"+1": 0, "0": 3, "-1": 2}, "capture_of_a_carrier": {"charge_before": -1, "captures": "hole", "zero_phonon_line_eV": 0.83, "relaxation_energy_eV": 0.05, "mean_phonon_energy_meV": null, "huang_rhys_factor": null, "classical_barrier_to_nonradiative_capture_eV": null, "emission_peak_if_radiative_eV": 0.78, "emission_width_at_300_K_eV": 0.12}}, "structure": {"cell": {"a": 10.36, "b": 14.264, "c": 3.327}, "sites": [["Ni", "2a", 0, 0, 0], ["Ni", "4g", 0.1484, 0.2681, 0], ["Ta", "4h", 0.1888, 0.8742, 0.5], ["S", "4g", 0.015, 0.8455, 0], ["S", "4g", 0.2122, -0.0002, 0], ["S", "4h", 0.0788, 0.3604, 0.5], ["S", "4h", 0.2321, 0.7086, 0.5]], "relaxed_in": "r²SCAN", "starting_structure": "a measured one from the Crystallography Open Database"}, "ground_state": {"method": "r²SCAN", "program": "our DFT code", "energy_above_hull_meV_per_atom": 0, "magnetic_order": "none"}, "notes_on_the_results": {"notes": ["Aligned by the mean electrostatic potential, HSE06's valence-band top lies 0.41 eV below r²SCAN's, and its conduction-band bottom 0.04 eV below r²SCAN's, whose gap is 0.72 eV with the supercell's settings. These values leave out spin–orbit coupling, which hardly changes the ground state's gap. Unless it is said below, a deep level stays put while those edges move, so its depth changes by that edge's shift.", "It isn't clear whether one of its orbitals shifts with a band edge from r²SCAN to HSE06, which leaves its level (+2/+1) unsettled.", "At a charge of −1, with two unpaired electrons and 67% of the atoms' spin on three Ni and four S, its 6 nearest S (at first 2.41 to 2.49 Å away) move by up to 0.5 Å inwards, and its 2 nearest Ni (at first 2.81 Å away) move about 0.2 Å outwards, and two S have formed a bond of 2.02 Å. At a charge of 0, with three unpaired electrons and 69% of the atoms' spin on four Ni and four S, its 6 nearest S (at first 2.41 to 2.49 Å away) move by up to 0.4 Å inwards, and its 2 nearest Ni (at first 2.81 Å away) move about 0.2 Å outwards, and two S have formed a bond of 2.02 Å. At a charge of +1, one S atom nearby moves 2.9 Å, into the empty site, and then has 3 S at 2.10 to 2.18 Å. At a charge of +2, with one unpaired electron and 69% of the atoms' spin on six Ni and two S, one S atom nearby moves 2.9 Å, into the empty site, and then has 3 S at 2.10 to 2.17 Å.", "At a charge of −1 the defect can capture a hole from the valence-band top, which frees 0.83 eV. The atoms then move, by 0.9 amu^½ Å in mass-weighted distance, and give 0.05 eV to phonons, so the emission peaks at 0.78 eV. They relax too little within the cell for the phonons' energy to be told from noise, but by a classical estimate the band is 0.12 eV wide at half its height at 300 K. As it came, that energy is 26 meV, for a Huang–Rhys factor of 1.9, which is only for information. The two states' parabolas cross 3.0 eV up, which is the classical barrier to capture without light. Any error in HSE06's gap passes into these energies. With so little relaxation the barrier can't be told from noise either. In our tests in GaN, this method's emission peaks were 0.15 to 0.9 eV too low.", "The energy at a charge of +2 turns on whether one of its orbitals shifts with a band edge from r²SCAN to HSE06, so neither that nor its levels are settled. Whether a charge more positive than +1 is stable isn't known, since that turns on an energy that this method can't give.", "These numbers aren't settled, and are only for information. With the Fermi level at the valence-band top, the formation energy came out at 3.33 eV at a charge of +3 and 2.58 eV at +2. Counted from the valence-band top, the runs put the level (+2/+1) at 0.21 eV.", "With the Fermi level at the valence-band top, the formation energy is 8.70 eV at a charge of −4 and 10.54 eV at −5. By these runs those charges are never stable, and in a larger cell the defect may not keep them.", "The level (+1/0) lies inside r²SCAN's own valence band, and would leave the gap if it moved with that edge to HSE06's. Each charge's spin was chosen at a k-point that splits degenerate levels, and in PBEsol unless another came close there, so a higher one may be the true one. At a charge of +1 and +2 it has in effect become S on Ta's site beside a vacancy of S. No barrier to that change was calculated, so a plain vacancy may persist, with other levels. Only the nearest neighbours are listed, so longer bonds may be left out.", "The remaining notes are on the crystal's structure and ground state.", "At its size, the gap in r²SCAN is typically 20 to 40% too narrow, by our tests, and can be under half the real one."], "on_the_method": {"known_error": "This sort of defect wasn't checked systematically, but donors' levels deeper than 0.1 eV were 0.4 eV from measured ones on average, and anion vacancies' 0.6 eV; formation energies were 0.5 eV off for Schottky and Frenkel pairs, nearly all in halides, and a like calculation of neutral oxygen vacancies was 0.8 eV off."}}, "run_times": {"this_property": ["Our DFT code, HSE06 single point with band energies (26 atoms, 32 k-points, bands at 6 k-points): 5.5 min on 32 vCPUs (AMD EPYC).", "Our DFT code, HSE06 single point (26 atoms, 32 k-points): 3.2 min on 32 vCPUs (AMD EPYC).", "Our DFT code, r²SCAN single point with band energies (26 atoms, 40 k-points, bands at 4 k-points): 34 s on 4 vCPUs (AMD EPYC).", "Our DFT code, r²SCAN DFPT Γ-point phonons, permittivity and Born charges with their ground state (26 atoms, 60 k-points, 144-point k-mesh for the density and further k-points of its own for the field's response): 17 s on one H100 GPU.", "pydefect, finite-size charge corrections, 75 runs: 2 to 4 s each on 4 vCPUs, summing to 3.1 min.", "Its runs, timed or not, include those on the perfect crystal, and any on an element, but not those behind its hull of competing phases."]}}